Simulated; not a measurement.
{"formula": "Sc2InS4", "space_group": "Fd-3m", "property": "Raman spectrum", "method": {"name": "harmonic modes at Γ, from force constants by perturbation theory in r²SCAN", "program": "The DFT code, with our own scripts for the modes and their symmetries", "known_error": "In our tests on 8 metals, half of 23 measured Raman lines were met within 2.1%, but three were 13 to 15% off."}, "notes": ["Only a few kinds of bond are examined in naming a mode's motion, so it may also stretch others.", "The lines' areas aren't calculated.", "The k-points can move a metal's low modes far: in our tests a denser mesh raised one by half in one metal, and made a large imaginary one real in another."], "caution": "Some of these results are doubtful; see the notes after them.", "structure": {"origin_choice": 2, "cell": {"a": 10.817}, "sites": [["Sc", "16c", 0, 0, 0], ["In", "8b", 0.375, 0.375, 0.375], ["S", "32e", 0.2396, 0.2396, 0.2396]], "relaxed_in": "r²SCAN", "starting_structure": "a calculated one from the Alexandria database"}, "values": {"lines_allowed_by_symmetry": 5, "strongest_line_cm-1": null, "strongest_line_percent_of_area": null, "strongest_line_efficiency_1e-9_per_cm_per_sr": null, "total_efficiency_1e-9_per_cm_per_sr": null, "lines": [{"frequency_cm-1": 94, "symmetry": "T2g", "kinetic_energy_and_motion": "In 89%"}, {"frequency_cm-1": 207, "symmetry": "Eg", "kinetic_energy_and_motion": "S 100%"}, {"frequency_cm-1": 260, "symmetry": "T2g", "kinetic_energy_and_motion": "S 96%"}, {"frequency_cm-1": 292, "symmetry": "A1g", "kinetic_energy_and_motion": "S 100%; stretches In–S and Sc–S"}, {"frequency_cm-1": 306, "symmetry": "T2g", "kinetic_energy_and_motion": "S 92%; stretches In–S"}], "optical_modes_by_where_symmetry_allows_them": {"Raman": "A1g + Eg + 3T2g", "infrared": "4T1u", "neither Raman nor infrared": "2A2u + 2Eu + T1g + 2T2u"}}, "ground_state": {"method": "r²SCAN", "program": "dft", "energy_above_hull_meV_per_atom": 59, "magnetic_order": "none"}, "notes_on_the_results": {"notes": ["In r²SCAN the crystal has no gap, so any laser would be in resonance.", "A separate calculation of its harmonic spectrum, by frozen waves, found no imaginary mode at its own wavevectors."]}, "run_times": {"this_property": ["r²SCAN DFPT Γ-point phonons with their ground state (14 atoms, 7×7×7 k-mesh): 9.7 min on 16 vCPUs (Intel Xeon)."]}}